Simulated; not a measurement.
{"material": "P6/mmm SrAg₅(10-10) on P6/mmm YGa₂(0001)", "family": "joints between two conductors", "design": {"substrate": "YGa2", "film": "SrAg5", "fit": 1}, "method": "One abrupt interface between two stoichiometric slabs in vacuum, at 0 K, with the film strained to the substrate. Indices are on the axes of each space group's standard setting. Each crystal was relaxed beforehand in r²SCAN+rVV10 in VASP. The learned potential PET-MAD ranked its faces and endings, and with D3 chose the arrangement, and but for magnetic metals and some other magnets set the film's thinning and inner displacements and each slab's far face, which DFT holds as they are. r²SCAN+rVV10 in our DFT code (PAW, 480 eV, dipole correction) relaxed up to 6 Å on each side of the interface, and the same atoms of each slab alone, for up to three pairs of endings. The values are those of the pair with the highest work of separation less the cost of its two cuts, which is the potential's less what the bare slabs gain in DFT.", "check_against_measurements": {"summary": "The works were compared with published values for 30 pairs. The 6 pairs of solid elements, whose values rest on estimated surface energies, were 0.27 J/m² off (root mean square), but the 24 of a metal on a carbide, nitride or boride, mostly measured as liquid drops and then raised by 28% (the median by which the solid metals' calculated surface energies exceed their liquids' measured surface tensions), were 1.3 J/m² too high on average, and their differences hardly beat predicting none (1.15 against 1.26 J/m²). The work functions of 41 faces, nearly all of elements, were 0.31 eV off, and 0.11 eV too low on average. Works between other compounds, and the distance, are unchecked. About a fifth of the library was added after this comparison: most of its magnets, ordered alloys and semimetals, every crystal of over 24 atoms, and those with Pr, Nd or a noble gas.", "properties": {"work of separation": {"bar": "missed, with an error in a change of 1.18 J/m², against a bar of 0.45 and 1.44 for predicting no change", "least_change_taken_as_resolved": "1.45 J/m²"}, "contact potential": {"bar": "missed, with an error in a change of 0.41 eV, against a bar of 0.30 and 0.82 for predicting no change", "least_change_taken_as_resolved": "0.45 eV"}}}, "warnings": ["Nothing tests how far the two crystals would react in time, or whether this interface could be grown. Other faces, endings or oxygen contents can give very different values."], "caution": "Some of these results are doubtful; see the notes after them.", "substrate": {"formula": "YGa2", "space_group": "P6/mmm", "lattice_lengths_A": [4.164, 4.164, 4.111], "face": "(0001)", "cells_in_the_ending": 1, "outer_planes_before_relaxing": "Y, Ga₂ at 2.1 Å", "on_the_relaxed_bare_face": "each element's outermost atom lies at a depth of 0.0 Å for Y and 1.8 Å for Ga", "bare_work_function_eV": 3.63}, "film": {"formula": "SrAg5", "space_group": "P6/mmm", "lattice_lengths_A": [5.697, 5.697, 4.548], "face": "(10-10)", "cells_in_the_ending": 1, "outer_planes_before_relaxing": "Ag, Ag₂ at 0.8 Å, Ag at 1.6 Å", "on_the_relaxed_bare_face": "each element's outermost atom lies at a depth of 0.0 Å for Ag and 3.1 Å for Sr", "note": "The lattice lengths are the unstrained crystal's, and the bare levels the strained film's.", "bare_work_function_eV": 4.22}, "fit": "4 cells of SrAg₅(10-10) on 7 of YGa₂(0001), with [1-21-3] along [1-100], in 105.1 Å² and 135 atoms; the film is strained by +3.0% and −1.6% in the plane and −0.3% along its normal", "values": {"work_of_separation_J_per_m2": 2.18, "shortest_distance_across_A": 2.76, "contact_potential_eV": 0.58}, "standard_errors": {}, "definitions": {"work_of_separation_J_per_m2": "The energy to part the interface into two relaxed slabs, with the film still strained.", "shortest_distance_across_A": "The shortest distance between an atom of the substrate and one of the film.", "contact_potential_eV": "The film's work function less the substrate's, on the bare faces that join."}, "search": ["the learned potential PET-MAD, with D3's dispersion, relaxed 32 placings of 4 pairs of endings, and has a work of separation of 2.23 J/m² for this one", "YGa₂ ends, before relaxing and in one cell of its face, in Y, Ga₂ at 2.1 Å", "SrAg₅ ends, before relaxing and in one cell of its face, in Ag, Ag₂ at 0.8 Å, Ag at 1.6 Å"], "other_endings": ["in the same DFT with YGa₂ ending in Ga₂, Y at 2.1 Å and SrAg₅ ending in SrAg, Ag at 1.6 Å, Ag₂ at 2.5 Å, which ranks 0.33 J/m² behind: contact potential −1.23 eV and work of separation 1.86 J/m², with a bare work function of 4.36 eV for YGa₂, a bare work function of 3.12 eV for SrAg₅ and Ag–Ga nearest across (its joined cell's furthest atom, of Ga, moved 0.62 Å)", "in the same DFT with YGa₂ ending in Ga₂, Y at 2.1 Å, which ranks 0.41 J/m² behind: contact potential −0.14 eV and work of separation 1.78 J/m², with a bare work function of 4.36 eV for YGa₂ and Ag–Ga nearest across (its joined cell's furthest atom, of Ga, moved 0.80 Å)"], "bonding": "shortest distance across 2.76 Å (Ag–Y, the film's atom first); contacts within 1.17 times their covalent radii and 0.7 Å of both atoms' shortest: Ag–Y 28.5 per nm² at 2.76–3.52 Å, Ag–Ga 1.0 per nm² at 2.78 Å", "structure": {"cell_A": [[0.0, 7.212, 0.0], [-14.573, -3.606, 0.0], [0.0, 0.0, 38.4]], "symbols": "Ga Ga Y Ga Ga Y Ga Ga Y Ga Ga Y Ga Ga Y Ga Ga Y Ga Ga Y Ga Ga Y Ga Ga Y Ga Ga Y Ga Ga Y Ga Ga Y Ga Ga Y Ga Ga Y Ga Ga Y Ga Ga Y Ga Ga Y Ga Ga Y Ga Ga Y Ga Ga Y Ga Ga Y Sr Ag Ag Ag Ag Ag Sr Ag Ag Ag Ag Ag Sr Ag Ag Ag Ag Ag Sr Ag Ag Ag Ag Ag Sr Ag Ag Ag Ag Ag Sr Ag Ag Ag Ag Ag Sr Ag Ag Ag Ag Ag Sr Ag Ag Ag Ag Ag Sr Ag Ag Ag Ag Ag Sr Ag Ag Ag Ag Ag Sr Ag Ag Ag Ag Ag Sr Ag Ag Ag Ag Ag", "substrate_atoms": 63, "positions_from_the_learned_potential_A": [[-12.5, 2.4, 6.91], [-10.41, 1.2, 6.9], [-12.49, -0.0, 8.72], [-12.49, 2.4, 10.77], [-10.41, 1.2, 10.76], [-12.48, 0.01, 12.75], [-12.48, 2.42, 14.91], [-10.4, 1.21, 14.69], [-12.43, 0.07, 16.77], [-8.33, 2.4, 6.91], [-6.25, 1.2, 6.9], [-8.33, -0.0, 8.72], [-8.33, 2.4, 10.77], [-6.25, 1.2, 10.76], [-8.33, 0.01, 12.77], [-8.35, 2.39, 14.99], [-6.24, 1.21, 14.7], [-8.21, -0.15, 16.79], [-10.41, -1.21, 6.91], [-8.33, 4.8, 6.9], [-10.41, 3.6, 8.72], [-10.41, -1.2, 10.77], [-8.33, 4.81, 10.76], [-10.4, 3.59, 12.76], [-10.4, -1.2, 14.94], [-8.35, 4.79, 14.63], [-10.51, 3.67, 16.88], [-4.17, 2.4, 6.91], [-2.09, 1.2, 6.9], [-4.16, -0.0, 8.72], [-4.16, 2.4, 10.77], [-2.08, 1.2, 10.76], [-4.17, 0.02, 12.81], [-4.18, 2.44, 15.22], [-2.11, 1.21, 14.69], [-4.24, -0.12, 16.84], [-6.25, -1.21, 6.91], [-4.17, 4.8, 6.9], [-6.25, 3.6, 8.72], [-6.25, -1.2, 10.77], [-4.16, 4.81, 10.76], [-6.23, 3.58, 12.8], [-6.24, -1.24, 14.93], [-4.16, 4.79, 14.61], [-6.62, 3.76, 16.98], [-0.0, 2.4, 6.91], [-12.5, -2.41, 6.9], [-0.0, 7.21, 8.72], [-0.0, 2.4, 10.77], [-12.49, -2.4, 10.76], [-0.01, 0.01, 12.76], [-14.55, -1.19, 14.89], [-12.47, -2.39, 14.64], [-14.56, -3.58, 16.68], [-2.09, 6.01, 6.91], [-0.0, 4.8, 6.9], [-2.08, 3.6, 8.72], [-2.08, 6.01, 10.77], [-0.0, 4.81, 10.76], [-2.1, 3.59, 12.79], [-2.1, 5.99, 15.05], [-0.0, 4.82, 14.64], [-1.78, 3.59, 16.92], [-2.04, 6.11, 31.42], [-2.05, 2.5, 31.5], [-0.23, 3.85, 29.89], [-2.97, 3.63, 29.09], [-4.78, 5.87, 29.09], [-2.05, 6.11, 28.24], [-0.23, 3.85, 26.64], [-3.87, 4.76, 26.64], [-2.05, 6.11, 25.0], [-4.78, 5.88, 24.18], [-2.96, 3.63, 24.18], [-3.87, 1.15, 23.36], [-1.95, 6.1, 21.81], [-1.9, 2.32, 21.78], [-0.21, 3.77, 19.91], [-2.95, 3.74, 19.83], [-4.87, 5.58, 19.27], [-2.07, 6.05, 18.63], [-5.69, 3.4, 31.42], [-5.69, -0.2, 31.5], [-3.87, 1.14, 29.89], [-6.61, 0.93, 29.09], [-8.42, 3.17, 29.09], [-5.69, 3.4, 28.24], [-3.87, 1.15, 26.64], [-7.51, 2.05, 26.64], [-5.69, 3.4, 25.0], [-8.43, 3.18, 24.18], [-6.6, 0.92, 24.18], [-7.51, -1.56, 23.36], [-5.78, 3.38, 21.6], [-5.78, -0.22, 21.66], [-3.82, 0.93, 20.12], [-6.56, 1.18, 19.07], [-8.42, 3.33, 19.31], [-4.34, 2.55, 17.95], [-9.33, 0.7, 31.42], [-9.34, 4.31, 31.5], [-7.52, -1.56, 29.89], [-10.25, -1.78, 29.09], [-12.06, 0.47, 29.09], [-9.34, 0.7, 28.24], [-7.51, -1.56, 26.64], [-11.16, -0.65, 26.64], [-9.34, 0.7, 25.0], [-12.07, 0.47, 24.18], [-10.25, -1.78, 24.18], [-11.16, 2.95, 23.36], [-9.26, 0.76, 21.7], [-9.34, 4.42, 21.69], [-7.52, -1.36, 19.71], [-10.19, -1.54, 19.13], [-12.08, 0.39, 19.7], [-9.86, 1.22, 18.54], [-12.97, -2.01, 31.42], [-12.98, 1.6, 31.5], [-11.16, 2.95, 29.89], [-13.9, 2.73, 29.09], [-1.13, 1.37, 29.09], [-12.98, -2.01, 28.24], [-11.16, 2.95, 26.64], [-0.23, 0.25, 26.64], [-12.98, -2.01, 25.0], [-1.14, 1.37, 24.18], [-13.89, 2.73, 24.18], [-0.23, 3.85, 23.36], [-13.02, -2.0, 21.82], [-13.05, 1.69, 21.81], [-11.25, 3.13, 20.06], [-13.92, 2.66, 19.37], [-1.21, 1.37, 19.16], [-12.95, -2.08, 18.69]], "relaxed_positions_A": [[-12.5, 2.4, 6.91], [-10.41, 1.2, 6.9], [-12.49, -0.0, 8.72], [-12.49, 2.4, 10.77], [-10.41, 1.2, 10.76], [-12.49, 0.01, 12.75], [-12.47, 2.42, 14.92], [-10.4, 1.21, 14.69], [-12.44, 0.07, 16.79], [-8.33, 2.4, 6.91], [-6.25, 1.2, 6.9], [-8.33, -0.0, 8.72], [-8.33, 2.4, 10.77], [-6.25, 1.2, 10.76], [-8.31, 0.0, 12.77], [-8.34, 2.39, 14.97], [-6.24, 1.22, 14.72], [-8.19, -0.12, 16.8], [-10.41, -1.21, 6.91], [-8.33, 4.8, 6.9], [-10.41, 3.6, 8.72], [-10.41, -1.2, 10.77], [-8.33, 4.81, 10.76], [-10.4, 3.61, 12.76], [-10.4, -1.19, 14.94], [-8.35, 4.8, 14.68], [-10.5, 3.67, 16.87], [-4.17, 2.4, 6.91], [-2.09, 1.2, 6.9], [-4.16, -0.0, 8.72], [-4.16, 2.4, 10.77], [-2.08, 1.2, 10.76], [-4.18, 0.0, 12.79], [-4.17, 2.44, 15.19], [-2.11, 1.23, 14.67], [-4.21, -0.13, 16.82], [-6.25, -1.21, 6.91], [-4.17, 4.8, 6.9], [-6.25, 3.6, 8.72], [-6.25, -1.2, 10.77], [-4.16, 4.81, 10.76], [-6.25, 3.59, 12.78], [-6.24, -1.23, 14.9], [-4.16, 4.79, 14.62], [-6.6, 3.76, 16.99], [-0.0, 2.4, 6.91], [-12.5, -2.41, 6.9], [-0.0, 7.21, 8.72], [-0.0, 2.4, 10.77], [-12.49, -2.4, 10.76], [-0.0, -0.0, 12.75], [-14.56, -1.2, 14.89], [-12.47, -2.38, 14.66], [-14.57, -3.58, 16.69], [-2.09, 6.01, 6.91], [-0.0, 4.8, 6.9], [-2.08, 3.6, 8.72], [-2.08, 6.01, 10.77], [-0.0, 4.81, 10.76], [-2.08, 3.6, 12.77], [-2.09, 5.99, 14.99], [0.01, 4.82, 14.68], [-1.81, 3.6, 16.92], [-2.05, 6.11, 31.44], [-2.06, 2.5, 31.52], [-0.24, 3.85, 29.91], [-2.97, 3.63, 29.11], [-4.78, 5.88, 29.11], [-2.06, 6.11, 28.26], [-0.23, 3.85, 26.66], [-3.88, 4.76, 26.66], [-2.06, 6.11, 25.02], [-4.79, 5.88, 24.2], [-2.97, 3.63, 24.2], [-3.88, 1.15, 23.38], [-1.95, 6.11, 21.8], [-1.93, 2.36, 21.8], [-0.22, 3.77, 19.89], [-2.98, 3.76, 19.81], [-4.89, 5.63, 19.28], [-2.07, 6.06, 18.63], [-5.69, 3.4, 31.44], [-5.7, -0.2, 31.52], [-3.88, 1.15, 29.91], [-6.62, 0.93, 29.11], [-8.43, 3.17, 29.11], [-5.7, 3.4, 28.26], [-3.88, 1.15, 26.66], [-7.52, 2.05, 26.66], [-5.7, 3.4, 25.02], [-8.43, 3.18, 24.2], [-6.61, 0.92, 24.2], [-7.52, -1.56, 23.38], [-5.77, 3.37, 21.58], [-5.77, -0.21, 21.69], [-3.8, 0.95, 20.15], [-6.53, 1.1, 19.11], [-8.44, 3.27, 19.32], [-4.35, 2.49, 17.96], [-9.34, 0.7, 31.44], [-9.34, 4.31, 31.52], [-7.52, -1.56, 29.91], [-10.26, -1.78, 29.11], [-12.07, 0.47, 29.11], [-9.34, 0.7, 28.26], [-7.52, -1.55, 26.66], [-11.16, -0.65, 26.66], [-9.34, 0.7, 25.02], [-12.08, 0.47, 24.2], [-10.25, -1.78, 24.2], [-11.16, 2.95, 23.38], [-9.28, 0.76, 21.68], [-9.35, 4.4, 21.71], [-7.54, -1.42, 19.79], [-10.2, -1.57, 19.17], [-12.1, 0.37, 19.75], [-9.92, 1.2, 18.5], [-12.98, -2.01, 31.44], [-12.99, 1.6, 31.52], [-11.17, 2.95, 29.91], [-13.9, 2.73, 29.11], [-1.14, 1.37, 29.11], [-12.99, -2.01, 28.26], [-11.16, 2.95, 26.66], [-0.23, 0.25, 26.66], [-12.99, -2.01, 25.02], [-1.15, 1.38, 24.2], [-13.9, 2.73, 24.2], [-0.23, 3.85, 23.38], [-13.05, -2.01, 21.82], [-13.07, 1.69, 21.84], [-11.26, 3.12, 20.07], [-13.93, 2.66, 19.4], [-1.21, 1.37, 19.18], [-12.95, -2.09, 18.7]], "largest_force_eV_per_A": 0.036}, "notes_on_the_results": {"warnings": ["The joined cell has rearranged, moving an atom of Ag in SrAg₅ by 1.7 Å, and another search could end elsewhere."]}, "run_times": ["structure search with the learned potential PET-MAD and D3 (135 atoms): 205 s on 16 vCPUs (AMD EPYC).", "r²SCAN+rVV10 relaxation of a slab in our DFT code, 3 runs (72 to 135 atoms): 76 to 310 s each on 16 vCPUs (AMD EPYC).", "r²SCAN+rVV10 single point of a slab in our DFT code, 3 runs (72 to 135 atoms): 140 to 417 s each on 16 vCPUs (AMD EPYC).", "r²SCAN+rVV10 relaxation of a slab in our DFT code, 4 runs (63 to 135 atoms): 194 to 2,383 s each on 16 vCPUs (AMD EPYC, Intel Xeon).", "r²SCAN+rVV10 single point of a slab in our DFT code, 4 runs (63 to 135 atoms): 182 to 3,445 s each on 16 vCPUs (AMD EPYC)."]}